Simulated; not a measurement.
{"formula": "CaNiGe", "space_group": "I4_1md", "property": "Bader charges", "method": {"name": "r²SCAN, with Bader's analysis of the density", "program": "our DFT code", "known_error": "In our tests on over 100 crystals, our DFT code's and VASP's mean charges of an element differed by 0.01 e in the median, and by about 0.3 e at most, in perchlorates, where our DFT code's match a calculation with all the electrons."}, "notes": ["A Bader charge is not an oxidation state: in a salt it's usually smaller, and in an alloy it also counts how the atoms share the space.", "Our own script averages the atoms' charges, and gives any maximum of the density on a bond between two like atoms of a non-metal or metalloid to those atoms.", "Electrons between the atoms, as in an electride, count as an atom's unless the density has a maximum there."], "caution": "The crystal's structure or ground state is in some doubt; see the notes after the results.", "values": {"mean_charges_e": {"Ca": 1.4, "Ni": -0.64, "Ge": -0.76}, "mean_basin_volumes_Å3": {"Ca": 13.8, "Ni": 20.0, "Ge": 25.1}}, "structure": {"cell": {"a": 4.217, "c": 13.262}, "sites": [["Ca", "4a", 0, 0, 0], ["Ni", "4a", 0, 0, 0.4074], ["Ge", "4a", 0, 0, 0.5813]], "relaxed_in": "r²SCAN", "starting_structure": "a calculated one from the Alexandria database"}, "ground_state": {"method": "r²SCAN", "program": "our DFT code", "energy_above_hull_meV_per_atom": 48, "magnetic_order": "none"}, "notes_on_the_results": {"notes": ["The remaining notes are on the crystal's structure and ground state.", "The crystal lies 48 meV per atom above another structure of this formula, one from Alexandria in space group P2_1/c.", "Another structure of this formula, one from the Materials Project in space group P4/nmm, lies 26 meV per atom below the crystal."]}, "run_times": {"this_property": ["Our DFT code, r²SCAN single point with Bader charges (6 atoms, 800 k-points): 15 s on 4 vCPUs (AMD EPYC)."]}}